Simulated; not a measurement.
{"formula": "SiSeS", "space_group": "Ima2", "property": "large polarons", "method": {"name": "r²SCAN+rVV10, by Fröhlich's model and Feynman's solution of it, from the band masses, the Born charges and the vibrations at Γ, with the response to a field in r²SCAN", "program": "dft", "known_error": "In our tests on six simple semiconductors and halides, the electrons' coupling lay within 20% of the value that follows from measurements in five (listed by Devreese, arXiv:cond-mat/0004497) and was half of it in CuCl (whose measured phonon we took from memory), and holes, edges of d or f bands and compounds of Pb, Bi or Po weren't tested."}, "notes": ["Spin–orbit coupling is left out. Where an edge is made of the levels of Se, other than s levels, it can change that carrier's mass severalfold, and the other values change with the mass.", "Masses are in electron masses, at the polar phonons' energy from each band edge, and α is the Fröhlich coupling. The model leaves out short-range forces, which can trap a carrier whatever its α.", "Here k is in the reciprocal vectors of the cell that is given.", "The remaining notes are on the crystal's structure and ground state.", "The gap in r²SCAN+rVV10 is typically 20 to 30% too narrow, by our tests."], "caution": "Some of these results are doubtful; see the notes after them.", "structure": {"cell": {"a": 5.67, "b": 9.736, "c": 5.747}, "sites": [["Si", "4a", 0, 0, 0], ["Se", "4b", 0.25, 0.1278, 0.2209], ["S", "4b", 0.25, 0.6118, 0.2947]], "relaxed_in": "r²SCAN+rVV10", "starting_structure": "a calculated one from the Open Quantum Materials Database"}, "values": {"electron_frohlich_coupling": 0.738, "electron_polaron_binding_meV": 45, "electron_polaron_mass_m_e": 1.0, "hole_frohlich_coupling": 0.861, "hole_polaron_binding_meV": 52, "hole_polaron_mass_m_e": 2.2, "mean_longitudinal_polar_phonon_meV": 60}, "ground_state": {"method": "r²SCAN+rVV10", "program": "dft", "energy_above_hull_meV_per_atom": 18, "magnetic_order": "none"}, "notes_on_the_results": {"notes": ["ε∞ is 4.28 and ε₀ is 5.46, and 1/ε∞ − 1/ε₀, as a mean over directions, is 0.0436. The longitudinal polar modes that screen most lie between 46 and 69 meV.", "Electrons, at a point near k = (0.07, 1, 0): the conductivity mass is 0.88, and α uses ⟨√m⟩² = 1.0. Summed over the polar modes, α is 0.74, and with a mean phonon of 61 meV the length √(ħ/2mω) is 7.7 Å. The polaron is bound by 45.3 meV, and its mass is 1.0. With the band's anisotropy, the coupling adds to the polaron's mass, to first order, as α = 0.85 would in a round band. By direction and band, the masses run from about 0.55 to 3.5 or more, so one mass stands for them only roughly.", "Holes, at a point near k = (0, 0, 0.57): the conductivity mass is 1.8, and α uses ⟨√m⟩² = 1.9. Summed over the polar modes, α is 0.86, and with a mean phonon of 60 meV the length √(ħ/2mω) is 5.8 Å. That is only a few atomic spacings, so the model's values are rough. The polaron is bound by 52.0 meV, and its mass is 2.2. With the band's anisotropy, the coupling adds to the polaron's mass, to first order, as α = 1.06 would in a round band. By direction and band, the masses run from about 1.2 to 8.6 or more, so one mass stands for them only roughly.", "Each band within 0.12 eV of an edge is calculated out to 0.4 Å⁻¹ from it, and interpolated smoothly between the calculated directions. The conductivity mass is from the carriers' mean squared speed in those bands, by Boltzmann's weights. Their kT is set to two fifths of the phonons' energy, so that a parabolic band's current would be carried at that energy.", "For the coupling and the range of masses, a band is taken as a parabola in each direction, which understates α and the polaron's mass where it flattens further out. Where it doesn't reach the phonons' energy, the parabola is fitted where it comes nearest to that, and is rough. In the coupling, a split-off band counts by its Boltzmann factor at 300 K, or is left out if it's over 0.04 eV away and flat in some direction. A polaron's mass is the conductivity mass times the factor that Feynman's whole solution gives for the ellipsoid that best fits its band.", "The stiffness against its softest strain is too small, or too uncertain, to tell whether the structure is mechanically stable."]}, "run_times": {"this_property": ["r²SCAN+rVV10 finite-difference Γ-point phonons with their ground state (6 atoms, 5×5×5 k-mesh): 38 s on 16 vCPUs (AMD EPYC).", "r²SCAN DFPT permittivity and Born charges with their ground state (6 atoms, 5×5×5 k-mesh, further k-points of its own for the field's response): 11 s on 16 vCPUs (AMD EPYC).", "r²SCAN+rVV10 single point with band energies, 5 runs (6 atoms, 72 k-points): from 6 s (bands at 1 k-point) to 27 s (bands at 169 k-points) on 4 vCPUs, summing to 73 s.", "Together these used 18 vCPU-minutes."]}}